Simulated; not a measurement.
{"formula": "Sr8Sb5Te", "space_group": "I-4", "property": "electric field gradients and quadrupole couplings", "method": {"name": "r²SCAN+rVV10", "program": "dft", "known_error": "In our tests on 74 crystals, 83 quadrupole couplings of various elements lay typically 10% from the measured ones, and within 25% four times in five, though small ones can be far off."}, "notes": ["The gradients are for atoms at rest. Vzz is the tensor's principal value of largest size. A coupling is the size of eQVzz/h, for the isotope's tabulated quadrupole moment Q (Stone, IAEA, INDC(NDS)-0833, 2021). A site's number counts its element's sites in the structure's order.", "Spin–orbit coupling is left out, which can move the gradients at and beside Sb and Te. In our tests it moved some heavy elements' by next to nothing, and Bi's in Bi₂Se₃ by over half."], "caution": "Some of these results are doubtful; see the notes after them.", "structure": {"cell": {"a": 9.94, "c": 9.949}, "sites": [["Sr", "8g", 0.0721, 0.1752, 0.3019], ["Sr", "8g", 0.0741, 0.3212, 0.9431], ["Sb", "2a", 0, 0, 0], ["Sb", "8g", 0.1273, 0.2506, 0.6223], ["Te", "2c", 0, 0.5, 0.25]], "relaxed_in": "r²SCAN+rVV10", "starting_structure": "a calculated one from the Alexandria database"}, "values": {"sites": {"Sr1": {"Vzz_1e21_V_per_m2": -2.61, "asymmetry": 0.94, "isotope": "87Sr", "quadrupole_coupling_size_MHz": 19.2, "highest_NQR_line_MHz": 2.96}, "Sr2": {"Vzz_1e21_V_per_m2": 2.23, "asymmetry": 0.84, "isotope": "87Sr", "quadrupole_coupling_size_MHz": 16.5, "highest_NQR_line_MHz": 2.58}, "Sb1": {"Vzz_1e21_V_per_m2": 4.02, "asymmetry": 0.0, "Vzz_axis": "along c", "isotope": "121Sb", "quadrupole_coupling_size_MHz": 52.8, "highest_NQR_line_MHz": 15.8}, "Sb2": {"Vzz_1e21_V_per_m2": 6.33, "asymmetry": 0.36, "Vzz_axis": "at 79° to its shortest bond (to Sr)", "isotope": "121Sb", "quadrupole_coupling_size_MHz": 83.1, "highest_NQR_line_MHz": 24.4}, "Te": {"Vzz_1e21_V_per_m2": 5.05, "asymmetry": 0.0}}}, "ground_state": {"method": "r²SCAN+rVV10", "program": "dft", "energy_above_hull_meV_per_atom": 0, "magnetic_order": "none"}, "notes_on_the_results": {"notes": ["By Löwdin's projections, Sb1's p orbital along the axis of Vzz holds 1.30 electrons, and the two across it 1.32 each on average; Sb2's p orbital along the axis of Vzz holds 1.30 electrons, and the two across it 1.34 each on average. These counts move charge from anions to cations, so they compare only between sites with like neighbours, and to about 0.03 electron. In our tests an imbalance of under 0.2 electron followed the gradient poorly.", "At Sr1, Sr2 and Te, a coarser mesh of k-points may change the gradient by up to a quarter, or by 0.04 × 10²¹ V/m² where it is small.", "Where the asymmetry is near 1, Vzz's sign and axis say little.", "The remaining notes are on the crystal's structure and ground state.", "The ground state's Fermi level lies about 0.4 eV below a gap of about 1.6 eV, with 1 hole between them for every 14 atoms.", "Spin–orbit coupling takes the ground state's density of states at the Fermi level from 0.53 to 0.40 per eV per atom."]}, "run_times": {"this_property": ["r²SCAN+rVV10 single point with electric field gradients, 2 runs (14 atoms): 25 s (192 k-points) and 40 s (500 k-points) on 16 vCPUs (AMD EPYC).", "r²SCAN+rVV10 single point (14 atoms, 192 k-points): 41 s on 16 vCPUs (AMD EPYC).", "Together these used 28 vCPU-minutes."]}}